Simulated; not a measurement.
{"formula": "LuAlO3", "space_group": "P6_3/mmc", "property": "band gap", "method": {"name": "HSE06, without phonons or spin–orbit coupling, but for the values that name the coupling", "program": "dft", "known_error": "In our tests on crystals other than halides to which it gave 4 to 6 eV, HSE06 missed 14 measured band gaps by 0.4 eV on average, nearly always too narrow, and 28 edges of absorption by as much, either way."}, "caution": "The crystal's structure or ground state is in some doubt; see the notes after the results.", "values": {"band_gap_eV": 5.3, "gap_type": "indirect", "valence_top_at": "K", "conduction_bottom_at": "Γ", "least_direct_gap_eV": 5.68, "least_direct_gap_at": "Γ", "band_gap_with_spin_orbit_eV": 5.23}, "structure": {"cell": {"a": 3.369, "c": 11.483}, "sites": [["Lu", "2a", 0, 0, 0], ["Al", "2c", "1/3", "2/3", 0.25], ["O", "2b", 0, 0, 0.25], ["O", "4f", "1/3", "2/3", 0.0913]], "relaxed_in": "r²SCAN", "starting_structure": "a calculated one from the Alexandria database"}, "ground_state": {"method": "r²SCAN", "program": "dft", "energy_above_hull_meV_per_atom": 83, "band_gap_eV": 4.2, "magnetic_order": "none"}, "notes_on_the_results": {"notes": ["The gap with spin–orbit coupling is HSE06's, less the 0.07 eV that the coupling takes from the gap in r²SCAN on this structure.", "The remaining notes are on the crystal's structure and ground state.", "Another structure of this formula, one from the Materials Project in space group Pnma, lies 75 meV per atom below the crystal."]}, "run_times": {"this_property": ["HSE06 single point with band energies (10 atoms, 72 k-points, bands at 1 k-point): 11 s on 16 vCPUs (AMD EPYC).", "r²SCAN+SOC single point with band energies (10 atoms, 98 k-points, with a search for the band edges over many further k-points): 7 s on 16 vCPUs (AMD EPYC).", "Together these used 4.8 vCPU-minutes.", "Of these, the runs added for a study of the band edges with spin–orbit coupling (methods run: r²SCAN+SOC) used 1.9 vCPU-minutes.", "A calculation may also rest on runs that weren't added for it."]}}